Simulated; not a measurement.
{"property": "formation energy and charge levels of a defect in a 2D semiconductor or insulator", "host": "monolayer GeS (puckered)", "formula": "GeS", "defect": "the atoms of OH on a site of S", "symbol": "OH_S", "series": ["Groups on a site of S, in monolayer GeS, with what is put in changing", "Monolayers with OH on the site of an anion, with the host changing"], "method": "Plane-wave PAW DFT in our DFT code, on a free-standing monolayer that repeats only in its plane, with no symmetry and no vibrations. r²SCAN+rVV10 made 108 rough relaxations in a cell of 48 sites at one k-point, from different sites, remade bonds, random moves and net spins, and from the lowest neutral shapes among 120 relaxations in the learned potential PET-MAD and in another. r²SCAN+rVV10 relaxed the lowest few at each charge in the main cell of 100 sites at Γ, and HSE06, which has no dispersion here, relaxed the lowest few of those, and each charge's shape at the next. r²SCAN+rVV10 also tried HSE06's lowest. rev-vdW-DF2 relaxed only r²SCAN+rVV10's lowest, or failing that HSE06's. Each of these three functionals has its own lattice, which is held. Forces were brought under 0.025 eV/Å. The charges from −2 to +2 were tried. The screened hybrid is a single point on HSE06's structure. It is r²SCAN with a share of exact exchange that follows the sheet's calculated screening, from 12% at short range to 100% at long range. Spin–orbit coupling is only in the values that name it, which are single points with any moment along the normal. Each listed charge's lowest state in the main cell was tested by our DFT code's search for lower electronic states. A charged cell is corrected to a lone defect by our own form of the dielectric-slab correction (after Komsa and others, Phys. Rev. X 4, 031044), with r²SCAN+rVV10's static polarisabilities and the far atoms' potentials.", "lab_check_and_known_error": "This kind missed its lab check for levels, sites and ionisation energies, and passed it for the type of doping. The levels were measured by tunnelling in Mo and W dichalcogenides on substrates, while these sheets are free, and are themselves uncertain by 0.1 to 0.35 eV. With spin–orbit shifts added, HSE06's one-electron levels missed 21 measured depths by 0.30 eV on average (14% of the gap, against a mark of 10%), mostly by being shallower, and ordered 87% of clearly different pairs rightly. Its charge transition levels missed 12 by 0.29 eV (15%), the screened hybrid's by 0.27 (14%), and both ordered only 55% rightly. HSE06 had the measured type of doping in 24 of 26 cases, and the site, shape or spin in 10 of 14, some of them measured on thicker crystals, and two hosts' ionisation energies missed by 3% on average. Before doubtful measurements were set aside those were 25 of 29, 10 of 15 and, for three hosts, 6%. No formation energy was checked against a measurement. In r²SCAN+rVV10, and mostly in Mo and W dichalcogenides, a cell about twice as large moved formation energies and levels by 0.02 eV on average (under 1% of the mean energy or gap), though a shallow carrier's can move by 0.2. In that functional VASP repeated 49 formation energies to 0.02 eV on average (0.7% of their mean size), and 99 levels to under 0.01 eV (0.3% of the gap). In 59 cases from across this kind, a search with three times the starts found an HSE06 state that was over 0.1 eV lower (4% of a typical gap) at 10 of 195 charges, by up to 0.85 eV, though at none in a Mo or W dichalcogenide.", "definitions": "A defect counts as named while its guests stay near their sites and no other atom leaves its own by most of a bond. Other defects of the same atoms, such as swaps, weren't searched in full. Charge transition levels are thermodynamic, between the lowest shapes and spins found at each charge, and include the weakly screened energy of charging a sheet in vacuum. Of the band gaps, only the screened hybrid's and G₀W₀'s have that energy too, so a level just beyond another method's edge (a negative depth) can be inside a free sheet's gap. The screened hybrid's depths can be a few tenths of an eV too large, as its gap is mostly wider than G₀W₀'s and lacks spin–orbit coupling. A substrate or a dielectric would narrow the gap, and make donors and acceptors shallower. A carrier spreads over the cell if its mean weight on the outer half of the atoms is over 60% of that on all. A charge that is only such a carrier isn't counted, and a method that doesn't hold a charge has no value for its levels. A defect that is positive at mid-gap acts as a donor, and one that is negative as an acceptor, while a neutral one may still be a deep trap. There two charges are given where a level lies within 0.1 eV, and a neutral defect's spread carrier counts as given up. The screening length is 2π times the in-plane polarisability. One-electron levels are Kohn–Sham eigenvalues above that method's valence band, aligned by the far atoms with no charge correction. They're among the ten bands on either side of the last filled one, less those that spread over the cell. Without spin or spin–orbit coupling each holds two electrons. HSE06's solid reservoirs have r²SCAN+rVV10's cells, which are scaled to its own minimum unless they hold layers, chains or molecules. In a limit that is rich in one of the host's elements, the monolayer sets the other's, and no further compound is considered. A method in which the monolayer is unstable against its elements has no such limits. Heights count from the bent sheet, and nearest atoms are in Å from the defect's middle, with z along the normal. Moments are Hirshfeld's. A small v is a vacancy.", "notes": ["OH_S(-1) bends or strains the whole cell, so its energy depends on the cell's size.", "At the charge +2, r²SCAN+rVV10 didn't hold a further hole at the defect.", "In r²SCAN+rVV10 the level to the charge -2 lies well inside the conduction band, and isn't listed."], "host_values": {"lattice_constants_Å": {"HSE06": [3.543, 4.653], "r²SCAN+rVV10": [3.533, 4.606], "rev-vdW-DF2": [3.67, 4.376]}, "bonds_in_HSE06_Å": {"Ge–S": [2.4, 2.41]}, "band_gap_eV": {"HSE06": 2.46, "screened hybrid": 3.46, "r²SCAN+rVV10": 1.98, "rev-vdW-DF2": 1.65, "r²SCAN+rVV10 with spin–orbit coupling": 1.96, "G₀W₀ from r²SCAN, on HSE06's structure": 3.44}, "valence_band_from_the_vacuum_eV": {"HSE06": -5.59, "screened hybrid": -6.14, "r²SCAN+rVV10": -5.34, "rev-vdW-DF2": -5.16, "r²SCAN+rVV10 with spin–orbit coupling": -5.34}, "static_screening_length_in_r²SCAN+rVV10_Å": 34.8, "carriers_trapped_by_the_perfect_sheet": {"about": "In the same cells and methods, the sheet with no defect was searched for a pair of holes or of electrons that traps itself, from joined atoms and broken bonds, and in HSE06 for a single carrier, from a few distortions. A positive depth means that they are lower trapped than in the band, and a negative one that the state is metastable. No barrier to trapping was calculated, and none of this was checked against a measurement.", "states": [{"carriers": "an electron", "structure_in_HSE06": "No bond is made or broken. The sheet bends by 0.1 Å across the cell. The largest moment is 0.28 μB, on Ge.", "transition": "(0/-1)", "below_the_conduction_band_eV": {"HSE06": -0.33, "screened hybrid": 0.19}}, {"carriers": "two electrons", "structure_in_HSE06": "One S lies 0.87 Å outwards and 0.64 Å sideways from a site of S, with 2 Ge at 2.31 Å. From it, that site's other neighbours are 1 Ge at 3.06 Å. Of the host's atoms, these have drawn apart: Ge–S from 2.41 to 3.12 Å and Ge–S from 2.41 to 3.13 Å. The sheet bends by 0.4 Å across the cell.", "transition": "(0/-2)", "below_the_conduction_band_eV": {"HSE06": -0.29, "screened hybrid": 0.2, "r²SCAN+rVV10": -0.5}}, {"carriers": "a hole", "structure_in_HSE06": "No bond is made or broken. The sheet bends by 0.2 Å across the cell. The largest moment is 0.40 μB, on Ge.", "transition": "(+1/0)", "above_the_valence_band_eV": {"HSE06": -0.45, "screened hybrid": 0.01}}, {"carriers": "two holes", "structure_in_HSE06": "One S lies 0.40 Å outwards and 1.13 Å sideways from a site of S, with 3 Ge at 2.27, 2.50 and 2.58 Å. From it, that site's other neighbours are 1 Ge at 4.03 Å. The sheet bends by 0.5 Å across the cell.", "transition": "(+2/0)", "above_the_valence_band_eV": {"HSE06": -0.61, "screened hybrid": -0.24, "r²SCAN+rVV10": -0.97}}]}, "formation_energy_eV_per_formula_unit": {"HSE06": -0.44, "r²SCAN+rVV10": -0.32, "rev-vdW-DF2": -0.46}}, "formation_energy_when_neutral_eV": {"from O₂ gas, H₂ gas and α-S": {"HSE06": -0.6, "r²SCAN+rVV10": -0.76, "rev-vdW-DF2": -0.69}, "on the two limits": "They are lower bounds, since a guest's own compounds with the host's elements may form first, which can raise them by several eV.", "Ge-rich, with O from O₂ gas and H from H₂ gas": {"HSE06": -1.04, "r²SCAN+rVV10": -1.08, "rev-vdW-DF2": -1.15}, "S-rich, with O from O₂ gas and H from H₂ gas": {"HSE06": -0.6, "r²SCAN+rVV10": -0.76, "rev-vdW-DF2": -0.69}}, "charge_with_the_Fermi_level_at_mid_gap": {"HSE06": "+1 or 0", "screened hybrid": "0", "r²SCAN+rVV10": "+1 or 0", "rev-vdW-DF2": "0"}, "charges_stable_within_the_gap": {"HSE06": [1, 0, -1], "screened hybrid": [1, 0, -1]}, "charge_transition_levels": [{"transition": "(+1/0)", "caution": "Some of these results are doubtful; see the notes after them.", "from_the_vacuum_eV": {"HSE06": -4.42, "screened hybrid": -4.52, "r²SCAN+rVV10": -4.44, "rev-vdW-DF2": -4.45, "r²SCAN+rVV10 with spin–orbit coupling": -4.45}, "above_the_valence_band_eV": {"HSE06": 1.17, "screened hybrid": 1.62, "r²SCAN+rVV10": 0.89, "rev-vdW-DF2": 0.71, "r²SCAN+rVV10 with spin–orbit coupling": 0.89}, "below_the_conduction_band_eV": {"HSE06": 1.29, "screened hybrid": 1.84, "r²SCAN+rVV10": 1.09, "rev-vdW-DF2": 0.95, "r²SCAN+rVV10 with spin–orbit coupling": 1.07}, "notes_on_the_results": {"caution": ["In HSE06 at the charge +1 the group has parted, so this level includes breaking its bond."]}}, {"transition": "(0/-1)", "caution": "Some of these results are doubtful; see the notes after them.", "from_the_vacuum_eV": {"HSE06": -3.98, "screened hybrid": -3.99, "r²SCAN+rVV10": -3.98, "rev-vdW-DF2": -4.01, "r²SCAN+rVV10 with spin–orbit coupling": -3.98}, "above_the_valence_band_eV": {"HSE06": 1.61, "screened hybrid": 2.15, "r²SCAN+rVV10": 1.36, "rev-vdW-DF2": 1.14, "r²SCAN+rVV10 with spin–orbit coupling": 1.36}, "below_the_conduction_band_eV": {"HSE06": 0.85, "screened hybrid": 1.31, "r²SCAN+rVV10": 0.62, "rev-vdW-DF2": 0.51, "r²SCAN+rVV10 with spin–orbit coupling": 0.6}, "notes_on_the_results": {"caution": ["In HSE06 at the charge -1 the group has parted, so this level includes breaking its bond."]}}], "agreement_of_the_methods": "HSE06, r²SCAN+rVV10 and rev-vdW-DF2 agree on the sign of the formation energy from the elements, and span 0.16 eV, or 21% of the largest. HSE06, screened hybrid, r²SCAN+rVV10 and rev-vdW-DF2 agree on its charge at mid-gap, though a level lies close to there. From the vacuum, the 4 functionals' (+1/0) levels span 0.10 eV, or 4% of HSE06's gap. From the vacuum, the 4 functionals' (0/-1) levels span 0.03 eV, or 1% of HSE06's gap.", "states": [{"charge": 1, "method": "HSE06", "net_spin_μB": 0, "structure": "One O lies 0.48 Å inwards and 0.32 Å sideways from a site of S, with 3 Ge at 1.91 and 2.01 (×2) Å. One H lies 0.86 Å beyond the sheet's outer plane of atoms, in line with a site of S on the sheet's far side along the normal, with 1 Ge at 1.52 Å. Around a taken site of S, Ge–Ge has closed from 3.54 to 3.00 Å and Ge–Ge has closed from 3.91 to 3.42 Å. The sheet bends by 0.2 Å across the cell.", "Bader_charges_e": ["O -1.31", "H -0.26"], "one_electron_levels_in_the_gap_eV": {"HSE06": [], "r²SCAN+rVV10 with spin–orbit coupling": []}, "charge_correction_eV": 0.65, "nearest_atoms": ["O 0.86 1.29 0.32", "H -0.86 -1.29 2.01", "Ge -0.90 -2.25 0.83", "Ge 0.91 0.50 -1.42", "Ge -0.64 2.47 0.95", "Ge 2.37 2.47 0.97", "S 0.87 -3.61 0.93", "S -2.59 0.99 0.81", "S -2.69 -3.57 0.96", "S 2.62 3.34 -1.25", "S -0.91 3.35 -1.26", "S -0.88 -1.26 -1.17", "S 2.58 -1.24 -1.09", "Ge 2.64 -1.88 1.21", "S 4.30 1.00 0.81"], "next_states_found": [{"higher_by_eV": {"HSE06": 0.04}, "net_spin_μB": 0, "structure": "One O lies 0.47 Å inwards and 0.31 Å sideways from a site of S, with 1 H at 0.96 Å and 2 Ge at 2.03 Å. From it, that site's other neighbours are 1 Ge at 3.08 Å. One H lies 0.23 Å outwards and 0.46 Å sideways from a site of S, with 1 O at 0.96 Å. The sheet bends by 0.2 Å across the cell."}, {"higher_by_eV": {"HSE06": 0.05}, "net_spin_μB": 0, "structure": "One O lies 0.53 Å inwards and 0.36 Å sideways from a site of S, with 3 Ge at 1.82, 2.04 and 2.10 Å. One H lies 0.72 Å beyond the sheet's outer plane of atoms, leaning from its nearest atom, with 1 Ge at 1.52 Å. Around a taken site of S, Ge–Ge has closed from 3.91 to 3.28 Å. The sheet bends by 0.3 Å across the cell."}]}, {"charge": 0, "method": "HSE06", "net_spin_μB": 1, "structure": "One O lies 0.54 Å inwards and 0.47 Å sideways from a site of S, with 1 H at 0.98 Å and 2 Ge at 2.00 Å. From it, that site's other neighbours are 1 Ge at 3.32 Å. One H lies 0.15 Å inwards and 0.42 Å sideways from a site of S, with 1 O at 0.98 Å. The sheet bends by 0.2 Å across the cell.", "largest_moments_μB": ["Ge 0.54", "H 0.06"], "Bader_charges_e": ["O -1.28", "H +0.56"], "one_electron_levels_in_the_gap_eV": {"HSE06": ["0.83: up, filled, 63% on Ge, 21% on S, 13% on H", "2.19: down, empty, 63% on Ge, 26% on S, 9% on H"], "r²SCAN+rVV10 with spin–orbit coupling": ["0.71: filled", "1.72: empty"]}, "nearest_atoms": ["O 0.43 -0.10 0.43", "H -0.43 0.10 0.86", "Ge 0.14 -0.72 -1.44", "Ge 1.59 1.38 1.13", "Ge -2.02 1.86 1.53", "S 3.52 -0.03 0.84", "S 1.83 -2.39 -1.17", "S -1.71 -2.16 -0.93", "S -3.57 0.06 1.12", "S 1.71 2.40 -1.03", "S -1.85 2.42 -0.78", "Ge 1.80 -3.00 1.17", "Ge -1.71 -3.01 1.33"], "next_states_found": [{"higher_by_eV": {"HSE06": 0.05}, "net_spin_μB": 1, "structure": "One O lies 0.09 Å outwards and 0.76 Å sideways from a site of S, with 1 H at 0.99 Å and 2 Ge at 1.99 Å. From it, that site's other neighbours are 1 Ge at 3.33 Å. One H lies 0.72 Å inwards and 0.22 Å sideways from a site of S, with 1 O at 0.99 Å. The sheet bends by 0.2 Å across the cell."}, {"higher_by_eV": {"HSE06": 0.44}, "net_spin_μB": 1, "structure": "One O lies 0.62 Å inwards and 0.28 Å sideways from a site of S, with 3 Ge at 1.92 and 1.98 (×2) Å. One H lies 0.46 Å beyond the sheet's outer plane of atoms, leaning from its nearest atom, with 1 Ge at 1.54 Å. Around a taken site of S, Ge–Ge has closed from 3.91 to 3.08 Å. The sheet bends by 0.3 Å across the cell."}]}, {"charge": -1, "method": "HSE06", "net_spin_μB": 0, "structure": "One Ge lies 1.30 Å inwards and 0.54 Å sideways from a site of Ge, with 1 H at 1.55 Å, 1 O at 1.91 Å, 1 S at 2.34 Å and 1 Ge at 2.60 Å. From it, that site's other neighbours are 1 S at 3.11 Å. One O lies 1.00 Å inwards and 0.39 Å sideways from a site of S, with 3 Ge at 1.91, 1.94 and 1.97 Å. One H lies 0.06 Å outwards and 0.49 Å sideways from a site of Ge, with 1 Ge at 1.55 Å. Those two sites are 2.41 Å apart. Of the host's atoms, these have drawn apart: Ge–S from 2.41 to 2.93 Å. The sheet bends by 0.6 Å across the cell.", "Bader_charges_e": ["Ge +1.05", "O -1.32", "H -0.33"], "one_electron_levels_in_the_gap_eV": {"HSE06": ["0.19: filled, 49% on S, 47% on Ge"], "r²SCAN+rVV10 with spin–orbit coupling": ["0.24 (×2): filled"]}, "charge_correction_eV": 0.66, "nearest_atoms": ["Ge 0.65 -0.02 -0.34", "O -1.10 -0.77 -0.42", "H 0.45 0.79 0.97", "Ge -2.41 0.40 0.42", "Ge -1.04 -2.05 -1.92", "S 0.66 1.68 -1.94", "Ge 2.46 -1.69 -1.18", "S 2.85 -1.65 1.14", "S -2.81 1.50 -1.70", "S -1.03 3.56 0.55", "S 0.75 -3.43 -1.13", "S -2.74 -3.58 -1.28", "Ge 0.71 -4.04 1.19", "S -4.37 -1.05 0.38", "S 2.48 3.48 0.72", "Ge -2.72 -4.14 1.07", "Ge 4.40 0.14 1.24"], "next_states_found": [{"higher_by_eV": {"HSE06": 0.2}, "net_spin_μB": 0, "structure": "One O lies 0.53 Å inwards and 0.42 Å sideways from a site of S, with 1 H at 0.98 Å and 2 Ge at 2.00 Å. From it, that site's other neighbours are 1 Ge at 3.29 Å. One H lies 0.15 Å inwards and 0.50 Å sideways from a site of S, with 1 O at 0.98 Å. Of the host's atoms, these have drawn together: Ge–Ge from 3.54 to 2.57 Å. Of the host's atoms, these have drawn apart: Ge–S from 2.41 to 3.40 Å. The sheet bends by 0.4 Å across the cell."}]}], "lowest_neutral_shapes_of_the_search": [{"method": "r²SCAN+rVV10, roughly, in the small cell", "above_the_lowest_eV": 0.0, "net_spin_μB": 1, "structure": "One O lies 0.53 Å inwards and 0.45 Å sideways from a site of S, with 1 H at 0.99 Å and 2 Ge at 2.00 Å. From it, that site's other neighbours are 1 Ge at 3.26 Å. One H lies 0.14 Å inwards and 0.45 Å sideways from a site of S, with 1 O at 0.99 Å."}, {"method": "r²SCAN+rVV10, roughly, in the small cell", "above_the_lowest_eV": 0.06, "net_spin_μB": 1, "structure": "One O lies 0.11 Å outwards and 0.72 Å sideways from a site of S, with 1 H at 1.00 Å and 2 Ge at 2.00 Å. From it, that site's other neighbours are 1 Ge at 3.29 Å. One H lies 0.72 Å inwards and 0.19 Å sideways from a site of S, with 1 O at 1.00 Å."}, {"method": "r²SCAN+rVV10, roughly, in the small cell", "above_the_lowest_eV": 0.35, "net_spin_μB": 1, "structure": "One O lies 0.55 Å inwards and 0.28 Å sideways from a site of S, with 3 Ge at 1.92, 1.97 and 1.99 Å. One H lies 0.49 Å beyond the sheet's outer plane of atoms, leaning from its nearest atom, with 1 Ge at 1.54 Å. Around a taken site of S, Ge–Ge has closed from 3.90 to 3.07 Å. The sheet bends by 0.2 Å across the cell."}, {"method": "r²SCAN+rVV10, roughly, in the small cell", "above_the_lowest_eV": 0.42, "net_spin_μB": 1, "structure": "One O lies 0.47 Å inwards and 0.37 Å sideways from a site of S, with 3 Ge at 1.95 and 1.98 (×2) Å. One H lies 0.68 Å beyond the sheet's outer plane of atoms, in line with a site of S on the sheet's far side along the normal, with 1 Ge at 1.54 Å. Around a taken site of S, Ge–Ge has closed from 3.53 to 3.02 Å and Ge–Ge has closed from 3.90 to 3.40 Å. The sheet bends by 0.2 Å across the cell."}], "run_times": ["r²SCAN+rVV10 single point in our DFT code (48 atoms): 17 s on 4 vCPUs (AMD EPYC).", "r²SCAN+rVV10 rough relaxations of the search, up to eight in turn, in our DFT code, 18 runs (49 atoms): 95 to 2,210 s each on 4 vCPUs (AMD EPYC 9755, AMD EPYC 9845).", "relaxations with a learned potential, and not DFT (49 atoms): 10 s on one shared H100.", "relaxations with the learned potential PET-MAD, and not DFT (49 atoms): 127 s on 16 vCPUs (Intel Xeon).", "r²SCAN+rVV10 single point in our DFT code, 5 runs (100 to 101 atoms): 40 to 130 s each on 16 vCPUs (AMD EPYC, AMD EPYC 9755, Intel Xeon).", "r²SCAN+rVV10 relaxation in our DFT code, 14 runs (101 atoms): 147 to 707 s each on 16 vCPUs (AMD EPYC 9755, Intel Xeon 6975P-C, Intel Xeon Platinum 8488C).", "HSE06 single point in our DFT code (100 atoms): 12 s on one H200.", "HSE06 relaxation in our DFT code, 11 runs (101 atoms): 13 to 40 s each on one H100.", "HSE06 search for a lower electronic state in our DFT code, 5 runs (101 atoms): 41 to 45 s each on one H100.", "r²SCAN+rVV10 search for a lower electronic state in our DFT code, 5 runs (101 atoms): 217 to 337 s each on 16 vCPUs (AMD EPYC 9755).", "screened hybrid single point in our DFT code (100 atoms): 31 s on one H200.", "screened hybrid single point with a search for a lower electronic state in our DFT code, 3 runs (101 atoms): 49 to 125 s each on one H100.", "rev-vdW-DF2 single point in our DFT code (100 atoms): 22 s on 16 vCPUs (AMD EPYC).", "rev-vdW-DF2 relaxation with a search for a lower electronic state in our DFT code, 3 runs (101 atoms): 179 to 359 s each on 16 vCPUs (AMD EPYC 9755).", "r²SCAN+rVV10 spin–orbit single point in our DFT code (100 atoms): 10 s on one H200.", "r²SCAN+rVV10 spin–orbit single point with a search for a lower electronic state in our DFT code, 3 runs (101 atoms): 13 to 36 s each on one H100."]}